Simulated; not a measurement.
{"formula": "Mo0.938Cr0.062Te2", "space_group": "P6_3/mmc", "property": "random alloy", "of": {"alloy": "Mo1-xCrxTe2", "x": 0.062}, "method": {"name": "r²SCAN+rVV10 on a special quasirandom cell of 48 atoms, at 0 K and without the entropy of mixing; the gap is HSE06's without spin–orbit coupling, from that cell's highest filled level to its lowest empty one", "program": "The DFT code, and icet 4.0 for the arrangement", "known_error": "In our tests on 44 magnetic insulators of 3d metals, HSE06 missed the measured gap, mostly an edge of absorption, by 0.7 eV on average, and was usually too wide."}, "notes": ["The gap is that of one small arrangement, whose outermost levels may lie on a few atoms, so it can differ in a larger cell.", "In our tests two codes' mixing energies differed by up to 1.3 meV per atom, which here would be 0.07 eV in the interaction parameter.", "Without a U, r²SCAN's gap in a compound with moments on an open d shell can be several times too narrow, or missing.", "HSE06 can hold up the moments of an open d shell, and open a false gap in a compound that is really a metal, or make a real gap far too wide.", "r²SCAN+rVV10 can choose the wrong magnetic order for an end member, or give one to a crystal that really has none.", "Spin–orbit coupling is left out, which may narrow the gap.", "The cell holds a single Cr atom, so it shows an isolated impurity and no clusters.", "The distances are means over each shared site's 6 nearest atoms.", "The formation energy is relative to bcc Mo, antiferromagnetic bcc Cr and trigonal Te."], "values": {"band_gap_eV": 0.85, "mixing_energy_meV_per_atom": 9.2, "interaction_parameter_eV_per_shared_site": 0.472, "formation_energy_eV_per_atom": -0.292, "net_spin_moment_μB_per_atom": 0.0, "mean_sizes_of_spin_moments_in_atomic_spheres_μB": {"Mo": 0.11, "Cr": 2.41}, "density_g_per_cm3": 7.5, "volume_Å3_per_atom": 25.71, "volume_above_vegards_law_percent": 0.0, "mean_nearest_neighbour_distances_Å": {"Mo–Te": 2.72, "Cr–Te": 2.68}}, "structure": {"cell": {"a": 3.547, "c": 14.159}, "sites": [[{"Mo": 0.938, "Cr": 0.062}, "2c", "1/3", "2/3", 0.25], ["Te", "4f", "1/3", "2/3", 0.6236]], "relaxed_in": "r²SCAN+rVV10", "starting_structure": "one between the relaxed MoTe2 and CrTe2, both begun in the structure of MoTe2, which is a measured one from the Crystallography Open Database"}, "ground_state": {"method": "r²SCAN+rVV10", "program": "dft", "energy_above_hull_meV_per_atom": 19}, "notes_on_the_results": {"notes": ["Among measured and predicted phases the hull is of MoTe2 (P6_3/mmc), Cr5Te8 (C2/m) and Te, and lies 10 meV per atom below the end members in this structure, from which the mixing energy is taken.", "The cell's spins were started in the antiferromagnetic order that was found for CrTe2. No other start was tried, so a lower state may exist, and a real alloy's spins may be disordered. The mixing energy is taken from each end member's own lowest state, which for MoTe2 has no moments.", "The structure is the supercell's average, in MoTe2's symmetry, and the atoms lie up to 0.06 Å from its sites. A learned potential took the relaxation's first steps, and DFT finished it."]}, "run_times": {"this_property": ["r²SCAN+rVV10 single point, 3 runs (6 atoms): from 2 s (98 k-points) to 8 s (432 k-points) on 4 vCPUs, summing to 16 s.", "r²SCAN+rVV10 relaxation, 3 runs (6 atoms): from 7 s (128 k-points, 3 steps) to 9 s (98 k-points, 7 steps) on 4 vCPUs, summing to 23 s.", "r²SCAN+rVV10 single point with band energies, 2 runs (6 atoms, 243 k-points): 5 s (bands at 14 k-points) and 13 s (bands at 91 k-points) on 4 vCPUs (Intel Xeon 6975P-C).", "r²SCAN+rVV10+SOC single point with band energies (6 atoms, 98 k-points, bands at 8 k-points): 23 s on 4 vCPUs (Intel Xeon Platinum 8488C).", "The learned potential PET-OMat, first guess at the structure, which DFT may not use (6 atoms): 6 s on 4 vCPUs (Intel Xeon).", "r²SCAN+rVV10 single point, 12 runs (6 atoms): from 8 s to 24 s (both of those: 300 k-points, spin-polarised, light settings) on 4 vCPUs (Intel Xeon), summing to 3.2 min.", "r²SCAN+rVV10 single point, 13 runs (spin-polarised): from 8 s (12 atoms, 150 k-points, light settings) to 5.2 min (48 atoms, 48 k-points) on 16 vCPUs, summing to 10 min.", "r²SCAN+rVV10 relaxation, 14 runs (spin-polarised): from 12 s (6 atoms, 300 k-points, 5 steps) to 5.3 min (24 atoms, 64 k-points, 17 steps) on 16 vCPUs, summing to 23 min.", "r²SCAN+rVV10 relaxation, 2 runs (6 atoms, spin-polarised): 14 s (98 k-points, 2 steps) and 37 s (128 k-points, 6 steps) on 4 vCPUs (Intel Xeon).", "r²SCAN+rVV10 single point with band energies, 8 runs (spin-polarised): from 50 s (24 atoms, 192 k-points, bands at 35 k-points) to 25 min (48 atoms, 48 k-points, bands at 111 k-points) on 16 vCPUs, summing to 55 min.", "The learned potential PET-OMat, relaxations of the shaken end members, with the choice of their supercell (48 atoms): 72 s on 4 vCPUs (Intel Xeon).", "icet and the learned potential PET-OMat, search for a special quasirandom structure, and its relaxation to start DFT from (48 atoms): 80 s on 4 vCPUs (Intel Xeon).", "HSE06 single point with band energies, 2 runs (48 atoms, 6 k-points, bands at 3 k-points, spin-polarised): 8.2 to 14 min each on 32 vCPUs (Intel Xeon).", "PBEsol+U single point, 6 runs (48 atoms, 4 k-points, spin-polarised): 22 to 92 s each on 16 vCPUs, summing to 4.2 min.", "PBEsol+U search for the lowest filling of the orbitals (48 atoms, 4 k-points, spin-polarised, light settings): 47 min on 16 vCPUs (Intel Xeon).", "Together these used 49 vCPU-hours.", "Of these, the runs added for a random alloy's supercell (methods run: r²SCAN+rVV10, a learned potential, HSE06, PBEsol+U) used 49 vCPU-hours.", "A calculation may also rest on runs that weren't added for it.", "Its runs, timed or not, include those on its pure end members."]}}